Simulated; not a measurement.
{"formula": "NaInO2", "space_group": "R-3m", "property": "relaxed structure and ground state", "method": {"name": "BLYP", "program": "dft", "in_general": "The crystal is relaxed with density functional theory in a plane-wave PAW code, using BLYP, a GGA functional, with spin. DFT starts from a learned potential's guess (PET-MAD or PET-OMat) where that lies near the starting structure, and from the starting structure too where the guess goes far. A few collinear magnetic orders are tried wherever a moment survives, and the relaxation keeps the starting symmetry unless such an order lowers it. All this is at 0 K, for perfectly ordered crystals, without zero-point energy, spin–orbit coupling, a Hubbard U or long-range dispersion forces."}, "values": {"volume_Å3_per_atom": 13.3, "density_g_per_cm3": 5.3, "formation_energy_eV_per_atom": -1.669, "band_gap_eV": 1.84, "least_direct_gap_eV": 1.91, "magnetic_order": "none"}, "structure": {"cell": {"a": 3.32, "c": 16.722}, "sites": [["Na", "3a", 0, 0, 0], ["In", "3b", 0, 0, 0.5], ["O", "6c", 0, 0, 0.2378]], "relaxed_in": "BLYP", "starting_structure": "a calculated one from the Materials Project", "before_relaxation": {"space_group": "R-3m", "cell": {"a": 3.246, "c": 16.278}, "sites": [["Na", "3a", 0, 0, 0], ["In", "3b", 0, 0, 0.5], ["O", "6c", 0, 0, 0.2384]]}}, "notes_on_the_results": {"notes": ["Relaxed NaInO₂: space group R-3m, 4 atoms in the primitive cell, 13.30 Å³ per atom, 5.30 g/cm³", "Neighbours: Na has 6 O at 2.49 Å [NaO₆ octahedron, angles 83 to 97°]. In has 6 O at 2.26 Å [InO₆ octahedron, angles 85 to 95°]. O has 3 In at 2.26 Å and 3 Na at 2.49 Å. The shortest Na–Na distance is 3.32 Å, In–In 3.32 Å and Na–In 3.38 Å.", "Formation energy: −1.669 eV per atom, from bcc Na (space group Im-3m), tetragonal In (space group I4/mmm) and O₂ molecules.", "Magnetism: no moments survive from a start with parallel spins.", "Band gap (BLYP): 1.84 eV, indirect, from the zone-boundary point k = (0, 0, 1.5) to Γ. The least direct gap is 1.91 eV, at Γ. Here k is in the reciprocal axes of the conventional cell."]}, "run_times": {"this_calculation": ["BLYP single point, 2 runs (4 atoms): 4 s (864 k-points) and 5 s (196 k-points, spin-polarised) on 4 vCPUs (AMD EPYC).", "BLYP relaxation (4 atoms, 196 k-points, 6 steps): 5 s on 4 vCPUs (AMD EPYC).", "BLYP single point with band energies, 2 runs (4 atoms, 196 k-points): 3 s (bands at 19 k-points) and 4 s (bands at 150 k-points) on 4 vCPUs (AMD EPYC).", "Together these used 84 vCPU-seconds."]}}